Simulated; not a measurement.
{"formula": "BaNbO3", "space_group": "Pm-3m", "property": "relaxed structure and formation energy", "method": {"name": "r²SCAN", "program": "dft", "known_error": "On oxides and halides in our tests, it missed measured formation enthalpies by 0.07 eV per atom and volumes by 1% on average. Its competing phases and elements may have used any of our builds. Put on one zero, their energies agreed within 0.13 meV per atom in nine of ten, but about one magnetic run in fifty ended in another state."}, "notes": ["A learned potential took the relaxation's first steps, and DFT finished it. No distortion of lower symmetry was looked for, except any that an order of spins or orbitals brings, so the crystal may be unstable against one.", "The hull is built from a list of measured and predicted phases of these elements, in the same method. Most of those were relaxed by a learned potential and then loosely by DFT, which in a few left the potential's cell as it was.", "In our tests the cohesive energies of 22 transition metals missed by 0.4 eV per atom on average, and a compound carries its elements' errors in proportion.", "The states at the Fermi level are averaged over about 0.1 eV.", "The formation energy is relative to bcc Ba, bcc Nb and O₂ molecules.", "Our list of phases has no other structure of this formula, so none was compared."], "structure": {"cell": {"a": 4.1}, "sites": [["Ba", "1a", 0, 0, 0], ["Nb", "1b", 0.5, 0.5, 0.5], ["O", "3c", 0, 0.5, 0.5]], "relaxed_in": "r²SCAN", "before_relaxation": {"source": "a calculated one from the Materials Project", "space_group": "Pm-3m", "cell": {"a": 4.134}, "sites": [["Ba", "1a", 0, 0, 0], ["Nb", "1b", 0.5, 0.5, 0.5], ["O", "3c", 0, 0.5, 0.5]]}}, "values": {"formation_energy_eV_per_atom": -3.116, "energy_above_hull_meV_per_atom": 0, "cohesive_energy_eV_per_atom": 6.51, "band_gap_eV": 0.0, "states_at_fermi_level_per_eV_per_atom": 0.25, "unenhanced_sommerfeld_coefficient_mJ_per_K2_per_mol_of_atoms": 0.59, "density_g_per_cm3": 6.7, "volume_Å3_per_atom": 13.79, "magnetic_order": "none", "dimensions_of_bonding": 3, "is_polar": false, "nearest_neighbours_Å": {"Nb–O": 2.05, "Ba–O": 2.9}, "neighbours": {"Ba": "12 O at 2.90 Å [BaO₁₂ cuboctahedron]", "Nb": "6 O at 2.05 Å [NbO₆ octahedron]", "O": "2 Nb at 2.05 Å (180° apart) and 4 Ba at 2.90 Å"}, "shortest_distances_of_other_pairs_Å": {"Ba–Nb": 3.55}, "lowest_mixture_of_other_formulas": [{"formula": "Ba13Nb14O42", "space_group": "P-1", "share_of_atoms": 0.726, "formation_energy_eV_per_atom": -3.122, "structure_is_from": "the Materials Project"}, {"formula": "Ba4Nb3O10", "space_group": "I4/mmm", "share_of_atoms": 0.268, "formation_energy_eV_per_atom": -3.081, "structure_is_from": "Alexandria"}, {"formula": "Nb", "share_of_atoms": 0.005}], "energy_above_that_mixture_meV_per_atom": -21}, "measured": ["Measured: volume 13.18 Å³/atom (diffraction)."], "notes_on_the_results": {"notes": ["Through its 12 O, Ba shares faces with 6 Ba and 8 Nb, and corners with 12 Ba. Through its 6 O, Nb shares faces with 8 Ba, and corners with 6 Nb (Nb–O–Nb 180°).", "The relaxed crystal is itself among the listed phases, one from the Materials Project, and the Materials Project or the COD lists a sample in its space group.", "No lower state came from starting with parallel or opposed spins."]}, "run_times": {"relaxation_and_ground_state": ["The learned potential PET-MAD, first guess at the structure, which DFT may not use (5 atoms): 8 s on 4 vCPUs (AMD EPYC).", "r²SCAN single point, 9 runs: from 4 s (5 atoms, 256 k-points, light settings) to 10 s (10 atoms, 128 k-points, spin-polarised, light settings) on 4 vCPUs (Intel Xeon), summing to 63 s.", "r²SCAN relaxation (5 atoms, 9×9×9 k-mesh, 4 steps): 6 s on 4 vCPUs (Intel Xeon).", "r²SCAN single point with band energies (5 atoms, 686 k-points, bands at 140 k-points): 8 s on 4 vCPUs (Intel Xeon).", "Together these used 5.7 vCPU-minutes."]}}